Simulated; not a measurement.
{"formula": "CaSc2VO6", "space_group": "P1", "property": "magnetic ordering temperature, exchange couplings and magnons", "method": {"name": "r²SCAN+U (U = 1 eV on V) fit to collinear orders' energies, with a classical Monte Carlo", "program": "The DFT code and UppASD 6.0.2", "known_error": "On oxides and fluorides with a U it was mostly too low, and came within a quarter of the measured ordering temperature for 7 of 9 in our first test but only 1 of 11 in a second, where it gave 0.1 to 2 times the measured one, and it was far too high for a ferromagnetic iodide."}, "notes": ["These values belong to the calculated collinear order, which may well not be the real one, and another order would have others.", "The couplings are from the energies of collinear orders, with the relaxed crystal held. 20 runs were made, in cells of up to 40 atoms. The k-meshes have 24 to 60 points.", "The Curie–Weiss temperature is much rougher than an ordering temperature, and can have the wrong sign where couplings compete.", "A coupling's neighbours are the number of such pairs that an atom of its first site has, on average.", "With the same couplings, quantum spins S would have mean-field and Curie–Weiss temperatures (S + 1)/S times as large as these classical ones.", "With a U the couplings and magnons may still be too strong. Classical spins order too low, which can hide that in the temperature.", "The remaining notes are on the crystal's structure and ground state.", "r²SCAN+U can choose the wrong magnetic order, or give one to a crystal that really has none.", "A U can give moments to a compound with one d electron that really has none, as it does the metal SrVO₃, and VO₂, whose ions really pair."], "caution": "The crystal's structure or ground state is in some doubt; see the notes after the results.", "values": {"curie_temperature_K": 2.8, "mean_field_temperature_K": 3.7, "curie_weiss_temperature_K": 3.7, "model_keeps_the_order": true, "magnon_bandwidth_meV": 2.8, "spin_wave_stiffness_meV_Å2": 9.0, "exchange_stiffness_pJ_per_m": 0.03, "mean_spins_with_what_they_induce_μB": {"V": 1.0}, "chief_couplings": [{"pair": "V–V", "distance_Å": 5.29, "neighbours": 2, "J_meV": 0.02}, {"pair": "V–V", "distance_Å": 5.37, "neighbours": 2, "J_meV": 0.13}, {"pair": "V–V", "distance_Å": 5.66, "neighbours": 2, "J_meV": 0.1}, {"pair": "V–V", "distance_Å": 5.66, "neighbours": 2, "J_meV": 0.07}, {"pair": "V–V", "distance_Å": 5.71, "neighbours": 2, "J_meV": 0.11}, {"pair": "V–V", "distance_Å": 7.72, "neighbours": 2, "J_meV": 0.05}]}, "structure": {"cell": {"a": 5.295, "b": 5.345, "c": 5.648, "alpha": 61.93, "beta": 62.82, "gamma": 60.61}, "sites": [["Ca", "1a", 0, 0, 0], ["Sc", "1a", 0.217, 0.2121, 0.3458], ["Sc", "1a", 0.7186, 0.7298, 0.8235], ["V", "1a", 0.5182, 0.527, 0.4357], ["O", "1a", 0.1313, 0.7916, 0.6227], ["O", "1a", 0.3564, 0.5729, 0.1585], ["O", "1a", 0.4289, 0.1395, 0.6307], ["O", "1a", 0.5697, 0.912, 0.1523], ["O", "1a", 0.7698, 0.4417, 0.6241], ["O", "1a", 0.9065, 0.3618, 0.1507]], "relaxed_in": "r²SCAN+U (U = 1 eV on V)", "starting_structure": "a calculated one from the Alexandria database"}, "ground_state": {"method": "r²SCAN+U", "program": "dft", "energy_above_hull_meV_per_atom": 94, "magnetic_order": "ferromagnetic", "kind_of_order_is_decided_in_this_method": false}, "notes_on_the_results": {"notes": ["They are fitted to E = −Σ J e·e over pairs of unit vectors, so a positive J favours parallel spins. There are 7 couplings, out to 7.7 Å, which take in those of longer bonds. Of the couplings, 1 is too small to tell from none, and taken as none. The fit misses the energies by 0.01 meV per spin, where those energies span 0.66 meV per spin.", "All of one atom's couplings add up to: V +0.96 meV.", "In the model this order is stable against every small turn, so no spiral, canting or other order lies lower.", "The magnons are from linear spin-wave theory without anisotropy. Their stiffness is the geometric mean of three principal values that run from 3.7 to 16 meV Å².", "The remaining notes are on the crystal's structure and ground state.", "The magnetic order is undecided, since the lowest states are too close to rank with confidence.", "The gap depends on the order: in r²SCAN+U and on the same k-points, another state, with opposed spins and no net moment, has a gap that is 0.10 eV wider."]}, "run_times": {"this_property": ["r²SCAN+U single point, 20 runs (spin-polarised): from 13 s (20 atoms, 36 k-points) to 42 s (40 atoms, 24 k-points) on 16 vCPUs (AMD EPYC), summing to 7.6 min.", "UppASD, classical Heisenberg Monte Carlo temperature scan with the model's ground state and spin waves (1 spin and 6 couplings per cell, supercells of some thousands of spins): 16 s on 16 vCPUs (AMD EPYC).", "Together these used 2.1 vCPU-hours."]}}